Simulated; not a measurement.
{"formula": "RbNiSnS3", "space_group": "P2_1/m", "property": "band gap", "method": {"name": "HSE06, without phonons or spin–orbit coupling", "program": "dft", "known_error": "In our tests HSE06 left no gap in two magnets that are measured to have one of about 1 eV or more."}, "notes": ["The calculation keeps the crystal's symmetry, so it could miss a gap that needs orbitals or charges to order, or atoms to pair.", "The remaining notes are on the crystal's structure and ground state.", "r²SCAN+rVV10 can give a metal moments that are too large, or that the real one lacks, and can choose the wrong order."], "caution": "The crystal's structure or ground state is in some doubt; see the notes after the results.", "values": {"band_gap_eV": 0.0, "sizes_of_the_largest_moments_within_atomic_spheres_μB": {"Ni": 1.06, "S": 0.11}}, "structure": {"cell": {"a": 8.921, "b": 3.859, "c": 8.943, "beta": 109.43}, "sites": [["Rb", "2e", 0.2013, 0.25, 0.2484], ["Ni", "2e", 0.0694, 0.25, 0.578], ["Sn", "2e", 0.6703, 0.25, 0.1435], ["S", "2e", 0.1307, 0.25, 0.8507], ["S", "2e", 0.5346, 0.25, 0.843], ["S", "2e", 0.8063, 0.25, 0.4447]], "relaxed_in": "r²SCAN+rVV10", "starting_structure": "a calculated one from the Alexandria database"}, "ground_state": {"method": "r²SCAN+rVV10", "program": "dft", "energy_above_hull_meV_per_atom": 66, "band_gap_eV": 0.0, "band_gap_with_spin_orbit_eV": 0.0, "magnetic_order": "antiferromagnetic"}, "notes_on_the_results": {"notes": ["The bands touch, cross or nearly do, so any gap is under 0.05 eV.", "The band edges aren't followed once the gap has closed, so how far the bands overlap or have crossed is unknown.", "The remaining notes are on the crystal's structure and ground state.", "In its magnetic order, a distortion shifts atoms by up to 0.06 Å, which is averaged out in the structure that is given.", "The ground state's bands, in r²SCAN+rVV10, touch or overlap only slightly, and that functional can close a real gap."]}, "run_times": {"this_property": ["HSE06 single point with band energies, 2 runs (48 atoms, 6 k-points, bands at 3 k-points, spin-polarised): 3.7 to 4.5 min each on 32 vCPUs (Intel Xeon).", "PBEsol+U single point, 2 runs (48 atoms, 4 k-points, spin-polarised): 20 to 23 s each on 16 vCPUs (Intel Xeon).", "PBEsol+U search for the lowest filling of the orbitals (48 atoms, 4 k-points, spin-polarised, light settings): 5.1 min on 16 vCPUs (Intel Xeon).", "Together these used 5.9 vCPU-hours."]}}